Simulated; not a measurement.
{"material": "amorphous Ga₀.₈Al₀.₂O₁.₀₉N₀.₂₇ on 4H-SiC", "family": "amorphous insulators on GaN and silicon carbide", "design": {"channel": "4H-SiC", "host": "Ga", "guest": "Al", "share": 0.2, "nitrogen": 0.2}, "what": "one cell of amorphous Ga₀.₈Al₀.₂O₁.₀₉N₀.₂₇", "formula": "Al11Ga44N15O60", "method": "Quenched from the melt with the learned potential PET-MAD, which also gave the vibrations, and relaxed with its cell in r²SCAN (our DFT code). The gap with vibrations is from one snapshot, so its difference from the gap at rest is noisy. A gap is at Γ. It passes over one filled level for every 20 anions, and up to as many empty ones that are spread over fewer than ten atoms. The optical permittivity is from r²SCAN in VASP.", "check_against_measurements": {"summary": "Barriers for holes were compared with 18 photoemission values from three groups, mostly of simple oxides on GaN. A change of insulator within one group's values was 0.63 eV off, against 1.03 eV for predicting no change, but among the metal oxides alone it was hardly better than predicting no change. Barriers for electrons failed the same check (1.6 eV off, no better than no change), and oxynitrides, the interface's own dipole and the other properties are unchecked.", "properties": {"barrier for holes": {"bar": "missed, with an error in a change of 0.63 eV, where 0.5 was allowed and predicting no change gives 1.03", "least_change_taken_as_resolved": "0.65 eV"}}, "failed": {"barrier for electrons": "an error in a change of 1.63 eV, against a bar of 0.50 and 1.60 for predicting no change"}}, "known_limit": "Against 12 measured cases on GaN and SiC, ten of this method's conduction edges were within about 0.8 eV, as often high as low. MgO's was about 3 eV too low, and that of an oxide of Al and Ti 1.5 eV too high. So a change in the barrier for electrons between insulators was no better than predicting none.", "caveats": ["By our own rule, a cell is partly crystallised if its cations' strongest Bragg peak is over half a perfect crystal's. Glassy ones have 0.15 to 0.4 of it, and some lie between.", "The hybrid's gaps of these glasses can miss those of real films by about 2 eV either way. Silica's is 9.9 eV against a measured 8.9 (Afanas'ev and Stesmans, 2000), and MgO's barriers on GaN are 2.3 eV for holes and 0.1 for electrons, against a measured 1.2 and 2.8 (Supardan and colleagues, 2019)."], "quench_ps": 15.0, "partly_crystallised": false, "density_g_cm3": 4.667, "optical_permittivity_zz": 3.642, "gap_ev": {"r2scan": 2.412, "hse06": 3.413, "dielectric_dependent_pbe0": 4.359, "dielectric_dependent_pbe0_with_vibrations": 4.174}, "cations": {"Al": {"anions_around": 4.545, "median_bond_angstrom": 1.823}, "Ga": {"anions_around": 4.182, "median_bond_angstrom": 1.893}}, "largest_force_left_ev_angstrom": 0.022, "structure_from_learned_potential": {"lattice_angstrom": [[11.74, 0.0, 0.0], [0.0, 11.74, 0.0], [0.0, 0.0, 11.74]], "sites_fractional": [["O", 0.7008, 0.8315, 0.19], ["O", 0.8139, 0.422, 0.7109], ["Al", 0.7173, 0.9432, 0.0385], ["O", 0.5843, 0.2809, 0.6348], ["O", 0.1957, 0.1313, 0.483], ["Ga", 0.7285, 0.3212, 0.3473], ["O", 0.1239, 0.8464, 0.4371], ["O", 0.4178, 0.2154, 0.1224], ["O", 0.7782, 0.4605, 0.0806], ["Ga", 0.5692, 0.9642, 0.8536], ["O", 0.5118, 0.6466, 0.2452], ["Ga", 0.3388, 0.6846, 0.9045], ["O", 0.7459, 0.0276, 0.3235], ["Ga", 0.8657, 0.7774, 0.1569], ["O", 0.4717, 0.6922, 0.8246], ["Al", 0.711, 0.1014, 0.198], ["O", 0.6416, 0.0407, 0.5817], ["Ga", 0.8262, 0.0311, 0.7857], ["Ga", 0.1744, 0.2714, 0.5809], ["O", 0.5461, 0.89, 0.7232], ["Ga", 0.3708, 0.4573, 0.5145], ["Al", 0.4559, 0.6743, 0.6732], ["Al", 0.1872, 0.7473, 0.1047], ["Al", 0.2017, 0.3941, 0.2727], ["O", 0.0859, 0.7056, 0.2145], ["O", 0.7084, 0.6231, 0.4015], ["Ga", 0.2457, 0.3085, 0.8179], ["O", 0.8998, 0.6394, 0.0874], ["O", 0.4581, 0.5537, 0.4306], ["Ga", 0.385, 0.8998, 0.3277], ["Ga", 0.2919, 0.5094, 0.0911], ["O", 0.4052, 0.1974, 0.3338], ["O", 0.6032, 0.4807, 0.8223], ["O", 0.8488, 0.8537, 0.0196], ["O", 0.3301, 0.0233, 0.0854], ["N", 0.4051, 0.3068, 0.8388], ["O", 0.7454, 0.2153, 0.4603], ["N", 0.7613, 0.2409, 0.9432], ["Ga", 0.6087, 0.7258, 0.9015], ["Ga", 0.8662, 0.7383, 0.7466], ["Ga", 0.8038, 0.2954, 0.803], ["Ga", 0.6856, 0.7074, 0.5383], ["O", 0.2196, 0.9669, 0.8375], ["Ga", 0.5871, 0.5492, 0.3401], ["Ga", 0.9915, 0.4279, 0.7175], ["Ga", 0.3626, 0.1453, 0.4789], ["Ga", 0.0243, 0.7595, 0.3528], ["N", 0.2199, 0.6933, 0.7963], ["O", 0.0703, 0.4204, 0.344], ["O", 0.3232, 0.7631, 0.3773], ["N", 0.1823, 0.2368, 0.2202], ["O", 0.5922, 0.6334, 0.6337], ["N", 0.3358, 0.3091, 0.5594], ["O", 0.5879, 0.3934, 0.3118], ["Ga", 0.8654, 0.0978, 0.406], ["Ga", 0.5656, 0.7565, 0.1421], ["O", 0.5451, 0.3526, 0.0149], ["O", 0.3059, 0.7959, 0.0115], ["O", 0.3518, 0.4232, 0.2158], ["O", 0.1758, 0.6315, 0.5585], ["Ga", 0.9635, 0.3519, 0.4357], ["N", 0.9559, 0.058, 0.8868], ["Ga", 0.7008, 0.3347, 0.0519], ["N", 0.8872, 0.811, 0.3066], ["Ga", 0.038, 0.5744, 0.1274], ["Ga", 0.4934, 0.9694, 0.5997], ["Ga", 0.7697, 0.5881, 0.9982], ["N", 0.8175, 0.6499, 0.6124], ["Ga", 0.9818, 0.9036, 0.9472], ["Ga", 0.1525, 0.8401, 0.7571], ["N", 0.7542, 0.6653, 0.8496], ["Al", 0.4885, 0.4373, 0.8979], ["O", 0.3761, 0.5424, 0.6535], ["O", 0.8064, 0.893, 0.7049], ["O", 0.8809, 0.012, 0.5281], ["O", 0.924, 0.2333, 0.3424], ["O", 0.2529, 0.5002, 0.3925], ["O", 0.2613, 0.9981, 0.2974], ["N", 0.0046, 0.8027, 0.8202], ["O", 0.1971, 0.9137, 0.627], ["Ga", 0.1408, 0.001, 0.4046], ["N", 0.5749, 0.8616, 0.9891], ["Ga", 0.0572, 0.1713, 0.8301], ["Ga", 0.3052, 0.1308, 0.211], ["Ga", 0.3616, 0.6241, 0.3135], ["Ga", 0.8517, 0.5799, 0.4698], ["O", 0.8284, 0.4307, 0.4143], ["N", 0.1737, 0.1872, 0.7207], ["N", 0.1416, 0.4492, 0.125], ["O", 0.1264, 0.6427, 0.0092], ["O", 0.3875, 0.7828, 0.6001], ["Al", 0.7519, 0.8755, 0.3297], ["Ga", 0.0364, 0.1717, 0.245], ["O", 0.9687, 0.3, 0.8096], ["Al", 0.1139, 0.5239, 0.4608], ["O", 0.2912, 0.6452, 0.1705], ["O", 0.4332, 0.9852, 0.4507], ["Al", 0.7579, 0.9463, 0.5729], ["O", 0.0121, 0.0405, 0.3244], ["N", 0.0557, 0.3927, 0.5638], ["O", 0.1716, 0.4374, 0.7634], ["Al", 0.4789, 0.9737, 0.0718], ["Ga", 0.4426, 0.2523, 0.6833], ["O", 0.108, 0.8844, 0.0494], ["Ga", 0.0721, 0.6582, 0.8654], ["O", 0.7112, 0.2504, 0.2038], ["O", 0.9973, 0.616, 0.4225], ["Ga", 0.4647, 0.3135, 0.2388], ["O", 0.9852, 0.2154, 0.0999], ["O", 0.8169, 0.0489, 0.107], ["Ga", 0.2267, 0.5688, 0.6961], ["O", 0.6045, 0.0419, 0.1183], ["Ga", 0.1196, 0.2973, 0.0752], ["Ga", 0.8751, 0.151, 0.0037], ["Ga", 0.2501, 0.7806, 0.5239], ["O", 0.4643, 0.8753, 0.1952], ["Ga", 0.2427, 0.9436, 0.9885], ["O", 0.696, 0.8489, 0.4717], ["O", 0.6222, 0.6441, 0.0407], ["Ga", 0.7129, 0.5485, 0.7319], ["Al", 0.6852, 0.1841, 0.5945], ["O", 0.4754, 0.0657, 0.9309], ["O", 0.1663, 0.2395, 0.9397], ["O", 0.79, 0.1652, 0.7057], ["Ga", 0.4614, 0.2174, 0.9694], ["O", 0.3724, 0.5301, 0.9578], ["N", 0.399, 0.0965, 0.6408], ["O", 0.9799, 0.5695, 0.7827], ["O", 0.7168, 0.0038, 0.8937], ["Ga", 0.2567, 0.0486, 0.6961]]}, "structure_after_r2scan": {"lattice_angstrom": [[11.84, -0.005, -0.163], [-0.005, 11.658, 0.039], [-0.163, 0.039, 11.691]], "sites_fractional": [["O", 0.7038, 0.8344, 0.1867], ["O", 0.8094, 0.4235, 0.7076], ["Al", 0.7179, 0.942, 0.0412], ["O", 0.5789, 0.2795, 0.63], ["O", 0.1967, 0.13, 0.4813], ["Ga", 0.7288, 0.3231, 0.3463], ["O", 0.1275, 0.8446, 0.4344], ["O", 0.4132, 0.2198, 0.1219], ["O", 0.7793, 0.4598, 0.0846], ["Ga", 0.567, 0.9657, 0.8558], ["O", 0.5118, 0.6471, 0.2433], ["Ga", 0.3393, 0.6858, 0.9048], ["O", 0.7498, 0.0281, 0.3234], ["Ga", 0.8669, 0.7765, 0.1574], ["O", 0.4703, 0.6931, 0.8263], ["Al", 0.713, 0.1029, 0.1975], ["O", 0.6384, 0.0406, 0.5792], ["Ga", 0.8213, 0.0308, 0.7886], ["Ga", 0.174, 0.2699, 0.5791], ["O", 0.5475, 0.8892, 0.7255], ["Ga", 0.3698, 0.4572, 0.5148], ["Al", 0.4582, 0.6756, 0.6743], ["Al", 0.1869, 0.7477, 0.1056], ["Al", 0.2012, 0.395, 0.2727], ["O", 0.0879, 0.7044, 0.2162], ["O", 0.7059, 0.6233, 0.4023], ["Ga", 0.2454, 0.3055, 0.8184], ["O", 0.9016, 0.6383, 0.0886], ["O", 0.459, 0.55, 0.4292], ["Ga", 0.3853, 0.8999, 0.3266], ["Ga", 0.2905, 0.5091, 0.09], ["O", 0.4049, 0.197, 0.3355], ["O", 0.6002, 0.4822, 0.8226], ["O", 0.8506, 0.8547, 0.0194], ["O", 0.3319, 0.0244, 0.086], ["N", 0.4041, 0.3072, 0.8391], ["O", 0.7463, 0.217, 0.461], ["N", 0.7657, 0.2446, 0.9417], ["Ga", 0.6097, 0.7252, 0.9015], ["Ga", 0.8636, 0.7394, 0.7475], ["Ga", 0.805, 0.297, 0.8007], ["Ga", 0.685, 0.7082, 0.538], ["O", 0.2161, 0.9672, 0.8378], ["Ga", 0.5858, 0.5478, 0.3405], ["Ga", 0.995, 0.4268, 0.7139], ["Ga", 0.3613, 0.1462, 0.4809], ["Ga", 0.0254, 0.757, 0.3529], ["N", 0.2182, 0.6926, 0.7963], ["O", 0.0691, 0.4248, 0.3377], ["O", 0.3262, 0.7621, 0.3771], ["N", 0.1818, 0.2363, 0.2227], ["O", 0.5928, 0.6367, 0.6348], ["N", 0.3336, 0.3082, 0.5597], ["O", 0.587, 0.3917, 0.3111], ["Ga", 0.8684, 0.0983, 0.4085], ["Ga", 0.5674, 0.7572, 0.1413], ["O", 0.5477, 0.3511, 0.0152], ["O", 0.3052, 0.7958, 0.0118], ["O", 0.3506, 0.4252, 0.2187], ["O", 0.1789, 0.6314, 0.5573], ["Ga", 0.9643, 0.357, 0.4295], ["N", 0.9546, 0.057, 0.8877], ["Ga", 0.7029, 0.3337, 0.0512], ["N", 0.8872, 0.8069, 0.3087], ["Ga", 0.0397, 0.5733, 0.1272], ["Ga", 0.4916, 0.9685, 0.6011], ["Ga", 0.7711, 0.5873, 0.9998], ["N", 0.8179, 0.6529, 0.6119], ["Ga", 0.9823, 0.9016, 0.9468], ["Ga", 0.1492, 0.8402, 0.7555], ["N", 0.7536, 0.6656, 0.85], ["Al", 0.4883, 0.4383, 0.8986], ["O", 0.3779, 0.5434, 0.6537], ["O", 0.8009, 0.8932, 0.7068], ["O", 0.8797, 0.0121, 0.5324], ["O", 0.9261, 0.2329, 0.3431], ["O", 0.2521, 0.4977, 0.3949], ["O", 0.2598, 0.996, 0.2942], ["N", 0.0045, 0.8014, 0.8191], ["O", 0.1973, 0.9125, 0.6263], ["Ga", 0.1436, 0.9996, 0.4017], ["N", 0.5736, 0.861, 0.9905], ["Ga", 0.0566, 0.1683, 0.8281], ["Ga", 0.3047, 0.1315, 0.2114], ["Ga", 0.3645, 0.6244, 0.312], ["Ga", 0.8514, 0.5831, 0.4706], ["O", 0.8292, 0.4341, 0.4097], ["N", 0.1727, 0.1853, 0.7202], ["N", 0.143, 0.4488, 0.1228], ["O", 0.1242, 0.6446, 0.0097], ["O", 0.389, 0.7851, 0.6005], ["Al", 0.7549, 0.8753, 0.3291], ["Ga", 0.0367, 0.1719, 0.2471], ["O", 0.9682, 0.2966, 0.8014], ["Al", 0.1152, 0.5237, 0.4599], ["O", 0.2904, 0.6449, 0.1703], ["O", 0.4302, 0.9856, 0.4516], ["Al", 0.7554, 0.9481, 0.5721], ["O", 0.0117, 0.0388, 0.3254], ["N", 0.057, 0.3929, 0.5605], ["O", 0.1739, 0.4366, 0.7621], ["Al", 0.4795, 0.975, 0.0731], ["Ga", 0.4415, 0.2519, 0.6848], ["O", 0.1101, 0.885, 0.0508], ["Ga", 0.0734, 0.6553, 0.8627], ["O", 0.7147, 0.2521, 0.2031], ["O", 0.997, 0.6155, 0.427], ["Ga", 0.4619, 0.3141, 0.2413], ["O", 0.9864, 0.2149, 0.1], ["O", 0.8163, 0.0498, 0.1079], ["Ga", 0.2305, 0.5683, 0.6967], ["O", 0.6047, 0.0446, 0.1182], ["Ga", 0.1196, 0.296, 0.075], ["Ga", 0.876, 0.1497, 0.0033], ["Ga", 0.2522, 0.7794, 0.5227], ["O", 0.4681, 0.8772, 0.198], ["Ga", 0.2427, 0.9441, 0.9893], ["O", 0.6961, 0.8501, 0.4686], ["O", 0.6265, 0.6442, 0.0421], ["Ga", 0.711, 0.5481, 0.7337], ["Al", 0.6816, 0.1852, 0.5921], ["O", 0.473, 0.066, 0.9309], ["O", 0.1649, 0.2389, 0.9396], ["O", 0.7845, 0.1644, 0.7066], ["Ga", 0.4606, 0.2178, 0.9715], ["O", 0.3732, 0.5303, 0.9595], ["N", 0.3984, 0.0948, 0.6444], ["O", 0.9786, 0.5634, 0.7859], ["O", 0.714, 0.005, 0.8963], ["Ga", 0.257, 0.0476, 0.6965]]}, "run_times": ["r²SCAN and HSE06 on the channel's crystal in our DFT code (8 atoms): 8 s on 16 vCPUs (Intel Xeon).", "melt, quench and vibrations of the glass with PET-MAD, 6 runs (130 atoms): 993 to 3,132 s each on 4 vCPUs (AMD EPYC, Intel Xeon).", "r²SCAN relaxation of the glass in our DFT code, 6 runs (130 atoms): 230 to 452 s each on 16 vCPUs (Intel Xeon).", "levels of the glass in our DFT code, once with HSE06 and twice with dielectric-dependent PBE0, 6 runs (130 atoms): 553 to 973 s each on 16 vCPUs (AMD EPYC, Intel Xeon).", "melt and quench of the insulator on the channel with PET-MAD, 10 runs (297 atoms): 1,329 to 4,866 s each on 16 vCPUs (AMD EPYC).", "r²SCAN relaxation of the stack in our DFT code, 10 runs (393 atoms): 196 to 638 s each on 16 vCPUs (Intel Xeon)."]}